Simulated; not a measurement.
{"formula": "AgCuInGaTe4", "space_group": "I-4", "property": "self-trapping of a carrier as a small polaron", "of": {"carrier": "hole"}, "method": {"name": "r²SCAN+rVV10 supercell at one k-point, searched from several distortions in PBEsol, with the carrier's self-interaction avoided by taking its energy from an orbital of the distorted, neutral cell and its forces from a run with a twentieth of it", "program": "VASP 6.6.1, with our DFT code for the permittivities", "known_error": "In 34 cases in oxides and halides, of which only three were free holes, it agreed with measurement on whether a carrier traps itself."}, "notes": ["A starting distortion around a single atom was calculated for Te and Cu, and for no other element.", "Only a few of the crystal's bonds and sites were distorted, so a trap elsewhere isn't ruled out.", "The values leave out spin–orbit coupling.", "The remaining notes are on the crystal's structure and ground state.", "r²SCAN+rVV10 puts Cu's and Ag's filled d levels too high, so such a compound's gap is typically 0.6 to 1.1 eV too narrow, and can close.", "With spin–orbit coupling a gap in r²SCAN+rVV10 is usually too narrow, so it needn't be nearer the real one than the gap without."], "values": {"trapping_energy_eV": 0.0}, "structure": {"cell": {"a": 6.256, "c": 12.25}, "sites": [["Ag", "2a", 0, 0, 0], ["Cu", "2c", 0, 0.5, 0.25], ["In", "2d", 0, 0.5, 0.75], ["Ga", "2b", 0, 0, 0.5], ["Te", "8g", 0.2241, 0.2581, 0.3744]], "relaxed_in": "r²SCAN+rVV10", "starting_structure": "a calculated one from the Materials Project"}, "ground_state": {"method": "r²SCAN+rVV10", "program": "our DFT code", "energy_above_hull_meV_per_atom": 5, "magnetic_order": "none"}, "notes_on_the_results": {"notes": ["The supercell has 48 atoms, and its images lie 11.6 Å apart. In that cell, at one mean-value k-point, away from Γ, VASP relaxed four starting distortions with PBEsol, in which none bound the hole, and then the likeliest of them with r²SCAN+rVV10. In r²SCAN+rVV10, at that k-point, the undistorted cell's highest filled orbital is 52% on Te, 31% on Cu and 11% on Ag, counting only what lies within spheres about the atoms.", "No self-trapped hole was found. From the likeliest starting structure it spread too far to count as localised in both functionals, even when the forces that it exerts on the atoms were artificially increased. So the trapping energy is given as 0. A large polaron, wider than the cell, isn't ruled out."]}, "run_times": {"this_property": ["Our DFT code, r²SCAN single point, 2 runs (8 atoms): 13 s (36 k-points) and 27 s (144 k-points) on 4 vCPUs (Intel Xeon Platinum 8488C).", "Our DFT code, r²SCAN single point with band energies, 2 runs (8 atoms, 5×5×5 k-mesh): 14 s (bands at 3 k-points) and 40 s (bands at 80 k-points) on 4 vCPUs (Intel Xeon).", "Our DFT code, r²SCAN DFPT Γ-point phonons, permittivity and Born charges with their ground state (8 atoms, 144 k-points, further k-points of its own for the field's response): 2.8 min on 16 vCPUs (Intel Xeon)."]}}